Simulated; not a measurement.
{"formula": "Ba3SiO5", "space_group": "I4/mcm", "property": "vacancy", "of": {"defect": "Si vacancy", "charge": 0}, "method": {"name": "r²SCAN supercell, relaxed in a fixed cell", "program": "dft", "known_error": "In 25 pure metals the vacancy's energy was 0.3 eV from the measured one on average and up to 1.1 eV off, and five vacancies other than O's in compounds with a gap were 0.2 to 1.1 eV too low; no alloy or metallic compound was checked, and of magnetic compounds only two oxides, whose O vacancies were 0.3 and 0.9 eV too high."}, "notes": ["Those differ slightly, which adds to the error of any difference between the runs, and can by itself fail a check.", "It is in a supercell of 72 atoms that repeats every 10.3 Å.", "In the compound the chemical potential of Si is at most its element's, and wherever it is lower, the vacancy costs less by as much.", "Only the neutral defect was calculated, though in a crystal with a gap a charged one may cost less.", "The remaining notes are on the crystal's structure and ground state.", "The gap in r²SCAN is typically 20 to 30% too narrow, by our tests."], "caution": "Some of these results are doubtful; see the notes after them.", "structure": {"cell": {"a": 7.299, "c": 11.273}, "sites": [["Ba", "4a", 0, 0, 0.25], ["Ba", "8h", 0.1824, 0.6824, 0], ["Si", "4b", 0, 0.5, 0.25], ["O", "4c", 0, 0, 0], ["O", "16l", 0.1272, 0.6272, 0.3373]], "relaxed_in": "r²SCAN", "starting_structure": "a measured one from the Crystallography Open Database"}, "values": {"formation_energy_with_its_atom_put_in_its_element_eV": 12.99, "element_as": "Si (space group Fd-3m)", "change_of_net_moment_muB": 0.0}, "ground_state": {"method": "r²SCAN", "program": "dft", "energy_above_hull_meV_per_atom": 0, "magnetic_order": "none"}, "notes_on_the_results": {"notes": ["With no atom moved, it would take 17.16 eV in a run without spin, and perhaps far less with spin. In the unrelaxed cell, electrons or holes crowd the bands, for which our own rough estimate has taken 0.14 eV off. Without such corrections, relaxing gains 4.31 eV.", "Relaxing moves the nearest atoms: 4 O by 0.07 Å inwards. That counts only the distance from the site, and the whole move is up to 0.69 Å. The distances that shorten by 0.4 Å or more, to under 3.6 Å, are 2 O–O from 2.63 to 1.50 Å.", "The crystal's gap in r²SCAN is 4.01 eV, and the vacancy leaves 4.0 electrons in it, about 0.4 eV above the valence band. Further filled levels lie up to about 0.2 eV above the valence band.", "A learned potential (PET-OMat) gave DFT its first guess. It also pushed the atoms around this vacancy to look for other minima, and the lowest that it reached in that way led DFT to a higher form. Four further starting structures for DFT had a new bond or two between the vacancy's anions. One of those gave the lowest form. Also relaxed: the same site from a pushed guess, 0.09 eV higher (its largest move is O's 1.48 Å and its shortest new contact is O–O at 1.44 Å); the same site from a starting structure with bonded anions, 0.47 eV higher (its largest move is O's 0.75 Å, its shortest new contact is O–O at 1.50 Å and its highest filled level lies about 0.5 eV above the valence band); the same site from a starting structure with bonded anions, 0.52 eV higher (its largest move is O's 0.68 Å and its shortest new contact is O–O at 1.34 Å); the same site from a starting structure with bonded anions, 0.56 eV higher; the same site from the undistorted crystal, 1.13 eV higher."]}, "run_times": {"this_property": ["The learned potential PET-OMat, relaxations of a supercell with a vacancy (71 atoms, 1 defect position): 67 s on 16 vCPUs (AMD EPYC).", "r²SCAN relaxation in a fixed cell, 10 runs (4 k-points): from 18 s (72 atoms, 4 steps) to 60 s (71 atoms, 12 steps) on 16 vCPUs (AMD EPYC), summing to 6.5 min.", "r²SCAN single point, 13 runs (71 atoms): from 22 s to 2.5 min (both of those: 4 k-points, spin-polarised) on 16 vCPUs (AMD EPYC), summing to 8.8 min.", "r²SCAN single point, 6 runs: from 7 s (18 atoms, 16 k-points) to 63 s (71 atoms, 4 k-points, spin-polarised) on 4 vCPUs (AMD EPYC), summing to 3.9 min.", "r²SCAN single point, 2 runs (71 atoms, 4 k-points, spin-polarised): 3.2 to 14 min each on 16 vCPUs (AMD EPYC).", "Together these used 9.2 vCPU-hours.", "Its runs, timed or not, include those on the perfect crystal, but not any shared ones behind its element's energy."]}}